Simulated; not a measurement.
{"formula": "HgCrSbCl6", "space_group": "P312", "property": "band gap", "method": {"name": "HSE06, without phonons or spin–orbit coupling, but for the values that name the coupling", "program": "dft", "known_error": "In our tests on 44 magnetic insulators of 3d metals, HSE06 missed the measured gap, mostly an edge of absorption, by 0.7 eV on average, and was usually too wide."}, "notes": ["Whether the gap is direct is judged in the zone of the magnetic cell, which is twice as large as the crystal's primitive cell and folds its bands.", "That is with the moments along c, and is only an estimate, since a magnet's band edges may be other states in the two methods.", "The remaining notes are on the crystal's structure and ground state.", "r²SCAN+U+rVV10 can choose the wrong magnetic order, or give one to a crystal that really has none."], "caution": "The crystal's structure or ground state is in some doubt; see the notes after the results.", "values": {"band_gap_eV": 2.08, "gap_type": "indirect", "least_direct_gap_eV": 2.16, "band_gap_with_spin_orbit_eV": 2.08, "sizes_of_the_largest_moments_within_atomic_spheres_μB": {"Cr": 2.77}}, "structure": {"cell": {"a": 6.434, "c": 8.247}, "sites": [["Hg", "1a", 0, 0, 0], ["Cr", "1d", "1/3", "2/3", 0.5], ["Sb", "1f", "2/3", "1/3", 0.5], ["Cl", "6l", 0.0354, 0.3715, 0.6698]], "relaxed_in": "r²SCAN+U+rVV10 (U = 1 eV on Cr)", "starting_structure": "a calculated one from the Alexandria database"}, "ground_state": {"method": "r²SCAN+U+rVV10", "program": "dft", "energy_above_hull_meV_per_atom": 133, "band_gap_eV": 1.44, "band_gap_with_spin_orbit_eV": 1.44, "magnetic_order": "antiferromagnetic"}, "notes_on_the_results": {"notes": ["Spin–orbit coupling doesn't change the gap in r²SCAN+U+rVV10 on this structure, and so is taken not to change HSE06's.", "The remaining notes are on the crystal's structure and ground state.", "The crystal's strongest bonds, judged by their lengths, formed layers before its relaxation, and now form a three-dimensional network."]}, "run_times": {"this_property": ["HSE06 single point with band energies (18 atoms, 12 k-points, bands at 4 k-points, spin-polarised): 2.2 min on 16 vCPUs (Intel Xeon)."]}}